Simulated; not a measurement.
{"material": "amorphous SiO₂/largely crystalline HfO₂ with an oxide layer of 50% Al and 50% Y", "family": "dipole layers between amorphous silica and largely crystalline hafnia", "design": {"dopant": "Y", "codopant": "Al", "share": 50}, "added_cations_1e14_per_cm2": {"Al": 3.63, "Y": 3.63}, "method": "Learned potentials made this structure. NEP89 quenched the two films, and PET-MAD relaxed them, and then, with every mass set to 25 u, melted the middle of the stack at 5000 K, held it at 3200 K for 4.5 ps, cooled it to 1400 K in 9 ps and then to 100 K, and relaxed it. r²SCAN at 500 eV (PAW, Γ point, dipole correction) then relaxed it for up to 12 steps, towards 0.12 eV/Å. Atoms tagged 0 stayed where the potentials put them, and those tagged 2 moved as one body. The undoped stacks' and crystalline oxides' values were calculated beforehand in the DFT code, with the same PAW files. A threshold shift is the vacuum step of a blank, which is the same stack with a layer of HfO₂, less this stack's.", "check_against_measurements": "This method missed its check: for six elements, differences between mean shifts were 0.32 V off, where 0.25 was allowed and predicting no change gives 0.44. That supports a large change's direction, and not its size. The other quantities are unchecked. Measured with Al alone, in other stacks: +40 mV for each 10¹⁴/cm² (Suarez-Segovia et al., IEEE Electron Device Letters), and +0.12 V for 0.56 nm of its oxide (Zheng et al., IEEE Transactions on Electron Devices, 2022). Measured with Y alone, in other stacks: −0.14 V for 0.1 nm of its oxide, and −0.22 V for 0.7 nm (Zheng et al., IEEE Transactions on Electron Devices, 2022).", "limits": "There is no silicon channel, gate metal or fixed charge, and the layer was put at the interface by hand. The potentials have no explicit long-range electrostatics. PET-MAD's energies favour large dipoles more than r²SCAN's do, so it probably exaggerates differences between layers. The slab's free faces can set its gap. The melt's height is fixed by an assumed volume for each oxide, which the added thickness mostly repeats.", "note": "This is one small glass. Its step scatters from glass to glass by 0.6 to 1.2 V, depending on the layer, so only the mean of many is a prediction. A state's shares are as the DFT code divides it among the atoms, and another division would give other shares.", "zero_of_the_shifts": "The blank only adds HfO₂ to HfO₂, which should shift nothing, yet its vacuum step lies 0.26 ± 0.05 V from that of the stack with no layer, for an unknown cause. So the zero of these shifts is unsure by about that much, and those from the blank were mostly more negative than the measured ones. This layer's mean shift is negative from the blank and positive from the stack with no layer, so the calculation doesn't show which way it moves a threshold.", "threshold_shift_of_all_cells_V": {"mean": -0.181, "standard_error": 0.07, "cells": 128, "mean_from_the_stack_with_no_layer": 0.084}, "r2SCAN": {"vacuum_step_hafnia_less_silica_eV": -2.099, "slab_gap_eV": 3.709, "highest_filled_state_shares": {"O": 0.95, "Si": 0.05, "Hf": 0.0, "Y": 0.0, "Al": 0.0}, "lowest_empty_state_shares": {"O": 0.42, "Si": 0.0, "Hf": 0.57, "Y": 0.0, "Al": 0.0}, "threshold_shift_V": 0.823, "largest_force_left_eV_per_angstrom": 0.108, "dopants": {"Al": {"effective_coordination_number": 4.21, "oxygen_bond_angstrom": 1.795, "share_of_its_oxygens_on_Si": 0.5, "share_of_its_oxygens_on_Hf": 0.44}, "Y": {"effective_coordination_number": 5.25, "oxygen_bond_angstrom": 2.272, "share_of_its_oxygens_on_Si": 0.4, "share_of_its_oxygens_on_Hf": 0.5}}, "Si_O_Si_bridges": 43, "oxygens_on_one_Si": 11, "O_O_bonds": 0}, "structure_from_the_learned_potentials": {"cell_angstrom": [10.5, 10.5, 29.0], "elements": "O O O O O O Si O Si Si Si O O O O O Si Si Si O O O O O O Si Si Si O O O Si O O O O Si O O O O Si O O O O Si Si O O Si Si O O Si O O O O O Si Si Si Si O O O Si O O O Si O O Hf O O Hf Hf Hf O O O Hf O O O O Hf O O O Hf O O Hf O O O O Hf O Hf O O Hf O O O O O O Hf Hf Hf O Hf Hf O O O Hf Hf O Hf O O O Hf O Hf O O O O O O O O Hf Hf O O Hf Y Al O Y O O O Al O Y Y Al O O Al O O O O O", "tags": "01000110010010111010110110011101111010000110111101110000110000011010101022221112112112212212212122211122122221112211111112221112121121212122221111111111111111111111", "positions_angstrom": [[2.609, 7.785, 8.262], [7.18, 6.759, 12.288], [5.663, 5.964, 8.479], [4.306, 8.141, 6.314], [8.296, 1.01, 6.15], [8.418, 8.965, 11.723], [9.758, 0.431, 14.194], [8.242, 5.737, 7.474], [5.286, 4.387, 8.413], [9.871, 5.102, 11.539], [10.488, 8.053, 6.428], [6.395, 3.799, 7.403], [3.613, 9.841, 14.777], [2.153, 3.563, 5.694], [5.377, 3.979, 10.0], [0.981, 9.594, 9.727], [4.967, 10.338, 13.954], [8.825, 5.439, 5.988], [1.284, 8.068, 9.164], [3.838, 4.085, 7.751], [4.791, 1.079, 10.066], [4.435, 0.139, 12.467], [0.274, 1.742, 5.984], [8.822, 0.605, 12.943], [6.99, 10.064, 10.139], [6.728, 1.001, 6.481], [0.624, 3.317, 6.228], [3.369, 8.244, 15.219], [7.641, 7.127, 9.722], [9.347, 0.632, 10.612], [6.477, 1.127, 8.108], [5.835, 0.168, 9.222], [1.971, 4.351, 9.86], [5.844, 4.522, 12.785], [4.433, 2.708, 12.054], [6.797, 8.0, 7.498], [0.71, 3.445, 9.382], [1.538, 8.068, 5.91], [9.853, 0.628, 8.178], [2.889, 5.972, 6.238], [6.051, 10.086, 6.057], [2.098, 5.517, 10.969], [0.957, 1.874, 9.73], [4.785, 4.361, 5.334], [4.092, 8.214, 16.715], [6.782, 1.238, 11.879], [5.19, 1.284, 11.601], [0.062, 0.486, 9.609], [9.567, 6.902, 5.69], [9.946, 4.077, 10.262], [8.043, 0.083, 11.461], [8.136, 7.468, 11.23], [9.976, 4.324, 5.658], [4.895, 9.647, 8.378], [7.15, 6.618, 8.291], [6.222, 2.207, 5.497], [0.952, 5.103, 12.143], [1.632, 6.976, 10.389], [7.487, 4.775, 5.225], [0.604, 3.731, 7.782], [3.409, 4.463, 6.217], [5.507, 8.925, 7.06], [6.265, 3.812, 5.783], [4.852, 4.22, 11.509], [1.844, 7.868, 15.158], [0.049, 7.833, 8.079], [10.231, 1.882, 14.82], [2.859, 7.511, 6.678], [9.553, 6.62, 11.202], [9.984, 9.557, 6.079], [6.199, 9.334, 14.041], [9.77, 0.587, 6.571], [8.884, 3.518, 21.761], [1.891, 8.769, 21.768], [7.135, 10.183, 22.247], [3.635, 1.123, 23.775], [9.368, 2.799, 18.558], [5.466, 6.542, 16.031], [3.555, 9.641, 18.35], [5.386, 2.27, 23.349], [3.706, 6.025, 20.171], [7.167, 5.699, 15.047], [3.64, 8.814, 23.726], [0.295, 9.342, 18.451], [1.493, 2.974, 17.188], [1.888, 6.047, 21.959], [7.137, 6.374, 23.771], [4.372, 3.18, 19.051], [7.136, 4.932, 22.245], [1.887, 3.519, 21.764], [0.716, 10.133, 14.314], [5.389, 3.516, 21.762], [3.636, 10.182, 22.25], [5.678, 5.839, 17.98], [8.886, 8.767, 21.765], [8.919, 6.594, 16.099], [0.138, 6.373, 23.773], [5.385, 0.795, 21.961], [7.137, 1.124, 23.771], [7.497, 7.796, 19.283], [0.123, 4.239, 17.971], [9.034, 9.788, 15.146], [8.885, 2.27, 23.346], [3.638, 3.565, 23.72], [3.6, 5.289, 11.578], [1.889, 7.518, 23.351], [1.887, 0.797, 21.96], [0.136, 1.125, 23.773], [3.638, 6.372, 23.771], [3.722, 0.12, 20.123], [1.95, 5.289, 18.201], [2.208, 8.3, 18.913], [0.136, 10.184, 22.249], [3.637, 4.932, 22.245], [8.89, 6.551, 19.859], [8.874, 10.268, 18.243], [5.215, 1.618, 19.922], [3.351, 3.814, 17.491], [7.064, 10.473, 20.105], [10.14, 4.852, 16.066], [7.055, 2.372, 19.692], [5.387, 7.519, 23.347], [1.887, 2.27, 23.349], [0.136, 8.815, 23.724], [5.565, 6.746, 19.757], [6.363, 2.977, 16.601], [10.192, 8.11, 16.863], [8.886, 0.794, 21.958], [1.803, 6.548, 19.77], [5.385, 8.767, 21.762], [6.9, 9.508, 18.303], [5.169, 8.528, 18.944], [5.387, 6.044, 21.956], [8.857, 5.585, 18.066], [7.134, 8.816, 23.721], [10.47, 7.725, 19.654], [7.137, 3.567, 23.723], [7.118, 5.365, 20.186], [0.134, 3.566, 23.72], [0.136, 4.934, 22.246], [8.887, 7.519, 23.35], [8.887, 6.046, 21.959], [0.126, 5.186, 20.05], [8.841, 1.196, 19.695], [7.146, 3.974, 18.262], [7.358, 9.381, 15.308], [6.764, 0.007, 16.487], [4.448, 3.307, 14.435], [7.207, 7.933, 16.415], [5.352, 1.274, 14.629], [5.198, 0.587, 18.128], [0.218, 8.536, 15.087], [4.378, 7.203, 14.49], [1.879, 1.233, 15.62], [0.338, 3.912, 14.23], [7.334, 5.388, 13.27], [8.962, 4.58, 12.814], [2.3, 3.04, 14.312], [5.617, 1.413, 16.475], [3.841, 2.121, 16.407], [9.714, 7.2, 14.471], [0.05, 0.102, 20.092], [4.201, 4.89, 15.992], [1.802, 10.359, 17.437]]}, "structure_after_r2SCAN": {"cell_angstrom": [10.5, 10.5, 29.0], "elements": "O O O O O O Si O Si Si Si O O O O O Si Si Si O O O O O O Si Si Si O O O Si O O O O Si O O O O Si O O O O Si Si O O Si Si O O Si O O O O O Si Si Si Si O O O Si O O O Si O O Hf O O Hf Hf Hf O O O Hf O O O O Hf O O O Hf O O Hf O O O O Hf O Hf O O Hf O O O O O O Hf Hf Hf O Hf Hf O O O Hf Hf O Hf O O O Hf O Hf O O O O O O O O Hf Hf O O Hf Y Al O Y O O O Al O Y Y Al O O Al O O O O O", "tags": "01000110010010111010110110011101111010000110111101110000110000011010101022221112112112212212212122211122122221112211111112221112121121212122221111111111111111111111", "positions_angstrom": [[2.609, 7.785, 8.262], [7.059, 6.592, 12.266], [5.663, 5.964, 8.479], [4.306, 8.141, 6.314], [8.296, 1.01, 6.15], [8.231, 8.875, 11.799], [9.566, 0.199, 14.211], [8.242, 5.737, 7.474], [5.286, 4.387, 8.413], [9.795, 5.042, 11.546], [10.488, 8.053, 6.428], [6.395, 3.799, 7.403], [3.396, 9.522, 14.644], [2.153, 3.563, 5.694], [5.325, 3.949, 10.004], [0.969, 9.572, 9.736], [4.757, 10.077, 13.877], [8.825, 5.439, 5.988], [1.278, 8.049, 9.164], [3.838, 4.085, 7.751], [4.747, 1.056, 10.036], [4.291, -0.019, 12.387], [0.274, 1.742, 5.984], [8.723, 0.532, 12.933], [6.949, 10.037, 10.122], [6.728, 1.001, 6.481], [0.624, 3.317, 6.228], [3.161, 7.947, 15.145], [7.635, 7.093, 9.733], [9.282, 0.5, 10.618], [6.477, 1.127, 8.108], [5.818, 0.172, 9.205], [1.923, 4.292, 9.876], [5.724, 4.349, 12.8], [4.292, 2.587, 12.029], [6.797, 8.0, 7.498], [0.652, 3.418, 9.377], [1.538, 8.068, 5.91], [9.853, 0.628, 8.178], [2.889, 5.972, 6.238], [6.051, 10.086, 6.057], [2.023, 5.46, 10.978], [0.864, 1.858, 9.787], [4.785, 4.361, 5.334], [3.879, 7.938, 16.646], [6.649, 1.113, 11.932], [5.069, 1.167, 11.594], [0.014, 0.442, 9.625], [9.567, 6.902, 5.69], [9.876, 4.077, 10.225], [7.948, -0.002, 11.466], [8.036, 7.376, 11.275], [9.976, 4.324, 5.658], [4.895, 9.647, 8.378], [7.15, 6.618, 8.291], [6.222, 2.207, 5.497], [0.871, 5.02, 12.142], [1.58, 6.922, 10.379], [7.487, 4.775, 5.225], [0.604, 3.731, 7.782], [3.409, 4.463, 6.217], [5.507, 8.925, 7.06], [6.265, 3.812, 5.783], [4.747, 4.114, 11.504], [1.627, 7.588, 15.134], [0.049, 7.833, 8.079], [10.061, 1.614, 14.904], [2.859, 7.511, 6.678], [9.479, 6.577, 11.297], [9.984, 9.557, 6.079], [5.981, 9.064, 13.988], [9.77, 0.587, 6.571], [8.645, 3.015, 21.718], [1.652, 8.266, 21.724], [6.895, 9.679, 22.203], [3.395, 0.62, 23.732], [9.161, 2.444, 18.571], [5.252, 6.226, 16.0], [3.315, 9.267, 18.314], [5.147, 1.766, 23.306], [3.474, 5.659, 20.14], [6.988, 5.431, 15.027], [3.4, 8.311, 23.683], [0.072, 8.973, 18.406], [1.291, 2.632, 17.197], [1.648, 5.544, 21.915], [6.898, 5.87, 23.727], [4.113, 2.792, 19.059], [6.897, 4.429, 22.202], [1.648, 3.016, 21.72], [0.503, 9.863, 14.314], [5.15, 3.013, 21.719], [3.396, 9.678, 22.206], [5.47, 5.496, 17.948], [8.647, 8.264, 21.721], [8.719, 6.266, 16.061], [-0.102, 5.87, 23.729], [5.145, 0.292, 21.917], [6.897, 0.621, 23.728], [7.265, 7.415, 19.264], [-0.096, 3.883, 17.937], [8.79, 9.525, 15.069], [8.646, 1.767, 23.303], [3.398, 3.061, 23.677], [3.516, 5.203, 11.602], [1.649, 7.015, 23.307], [1.647, 0.293, 21.916], [-0.104, 0.621, 23.73], [3.399, 5.868, 23.728], [3.492, -0.3, 20.107], [1.716, 4.954, 18.174], [1.975, 7.926, 18.879], [-0.103, 9.68, 22.206], [3.397, 4.429, 22.201], [8.654, 6.165, 19.846], [8.637, 9.921, 18.205], [4.977, 1.217, 19.899], [3.14, 3.486, 17.492], [6.834, 10.06, 20.076], [9.959, 4.54, 16.026], [6.813, 1.96, 19.609], [5.148, 7.016, 23.303], [1.647, 1.766, 23.305], [-0.104, 8.312, 23.681], [5.341, 6.37, 19.728], [6.127, 2.651, 16.578], [9.952, 7.82, 16.802], [8.647, 0.29, 21.915], [1.568, 6.177, 19.753], [5.145, 8.264, 21.718], [6.663, 9.122, 18.251], [4.933, 8.143, 18.9], [5.148, 5.541, 21.913], [8.638, 5.248, 18.025], [6.894, 8.312, 23.678], [10.23, 7.332, 19.583], [6.897, 3.063, 23.679], [6.891, 4.956, 20.153], [-0.106, 3.063, 23.676], [-0.103, 4.431, 22.202], [8.648, 7.016, 23.306], [8.648, 5.543, 21.915], [-0.11, 4.787, 20.025], [8.603, 0.802, 19.67], [6.957, 3.603, 18.222], [7.127, 9.091, 15.267], [6.527, -0.308, 16.464], [4.252, 3.043, 14.416], [6.991, 7.646, 16.398], [5.112, 0.986, 14.616], [4.934, 0.228, 18.094], [-0.002, 8.252, 15.037], [4.164, 6.872, 14.458], [1.675, 0.936, 15.628], [0.165, 3.612, 14.186], [7.214, 5.211, 13.236], [8.861, 4.44, 12.774], [2.109, 2.739, 14.29], [5.382, 1.089, 16.457], [3.625, 1.823, 16.4], [9.481, 6.915, 14.437], [-0.191, -0.316, 20.069], [3.989, 4.584, 15.987], [1.574, 10.02, 17.422]]}, "run_times": ["melt and quench of 2 cells with the learned potential PET-MAD, 64 runs (164 atoms): 1,967 to 5,320 s each on 4 vCPUs (AMD EPYC, Intel Xeon).", "r²SCAN relaxation, 128 runs (164 atoms): 101 to 835 s each on 16 vCPUs (AMD EPYC, Intel Xeon).", "HSE06 single point, 4 runs (164 atoms): 487 to 615 s each on 16 vCPUs (AMD EPYC)."]}